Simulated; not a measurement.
{"series": "Core levels after adsorption of O3 on Ru(0001)", "what_changes": "how the surface is ended", "about": "These values are gathered from the members' own records, and the series may have further members that aren't given here. A pair of members is compared in the methods that have both. The methods disagree on it if two put it in opposite orders, each by more than any stated margin, and it's otherwise too close to tell if one is within that margin. Signs are counted likewise. A percentage is null where the mean size is within the margin. Agreement between methods doesn't show that they're right.", "quantities": [{"quantity": "O 1s binding energy from the Fermi level, in eV", "methods_and_checks": ["Plane-wave PAW DFT in VASP 6.6.1, as the difference of total energies with and without a core hole, corrected on a surface for the hole's periodic images. Each functional takes the same structure, which r²SCAN+rVV10 in our DFT code relaxed, mostly from a learned potential's proposal. Each element's binding energies are tied to one measured line, so the functionals' agreement on their size shows little, and it's their changes between members that test them. The runs have a frozen core, and on our test molecules r²SCAN's 2p shifts of Al, Si, P and S were on average 6 to 7% larger than all-electron PySCF's, by up to 0.6 eV, and some metals' were off by as large a share or more. A small shift whose initial- and final-state parts nearly cancel can be off by a larger one. A member with unlike atoms of an element gives the sort that its note names. Unless the quantity names an element, that atom can be of another element from one member to the next, as the one that binds comes first. Outside metals each face has its own zero, its vacuum level, so a change of binding energy between faces includes that of their potentials, and spectra wouldn't show it as it stands. Members can differ in their site and coverage, and their own records have the known errors."], "members": [{"member": "Ru(0001), with a full layer of H in fcc hollows", "note": "1s of O in O3, bonded to O, and to Ru of the surface", "r²SCAN": 530.38, "RPBE": 530.44, "PBEsol": 530.64}, {"member": "Ru(0001), with a quarter layer of O in hcp hollows (2×2)", "note": "1s of O in O3, bonded to O, and to 2 Ru of the surface", "r²SCAN": 531.15, "RPBE": 531.21, "PBEsol": 531.43}], "agreement": {"margin": 0.1, "all methods": {"on_each_member's_sign": {"agree": 2, "disagree": 0}, "on_each_pair's_order": {"agree": 1, "disagree": 0}}, "RPBE against r²SCAN": {"on_each_member's_sign": {"agree": 2, "disagree": 0}, "on_each_pair's_order": {"agree": 1, "disagree": 0}, "mean_difference": 0.06, "mean_absolute_difference_as_percent_of_the_mean_size": 0.0, "mean_absolute_difference_in_changes_between_members_as_percent_of_their_mean_size": 0.0}, "PBEsol against r²SCAN": {"on_each_member's_sign": {"agree": 2, "disagree": 0}, "on_each_pair's_order": {"agree": 1, "disagree": 0}, "mean_difference": 0.27, "mean_absolute_difference_as_percent_of_the_mean_size": 0.1, "mean_absolute_difference_in_changes_between_members_as_percent_of_their_mean_size": 2.6}}}, {"quantity": "shift from free O3's O bonded to O, in eV", "methods_and_checks": ["Plane-wave PAW DFT in VASP 6.6.1, as the difference of total energies with and without a core hole, corrected on a surface for the hole's periodic images. Each functional takes the same structure, which r²SCAN+rVV10 in our DFT code relaxed, mostly from a learned potential's proposal. Each element's binding energies are tied to one measured line, so the functionals' agreement on their size shows little, and it's their changes between members that test them. The runs have a frozen core, and on our test molecules r²SCAN's 2p shifts of Al, Si, P and S were on average 6 to 7% larger than all-electron PySCF's, by up to 0.6 eV, and some metals' were off by as large a share or more. A small shift whose initial- and final-state parts nearly cancel can be off by a larger one. A member with unlike atoms of an element gives the sort that its note names. Unless the quantity names an element, that atom can be of another element from one member to the next, as the one that binds comes first. Outside metals each face has its own zero, its vacuum level, so a change of binding energy between faces includes that of their potentials, and spectra wouldn't show it as it stands. Members can differ in their site and coverage, and their own records have the known errors."], "members": [{"member": "Ru(0001), with a full layer of H in fcc hollows", "note": "1s of O in O3, bonded to O, and to Ru of the surface; counted from free O3's O bonded to O", "r²SCAN": -6.36, "RPBE": -6.3, "PBEsol": -6.1}, {"member": "Ru(0001), with a quarter layer of O in hcp hollows (2×2)", "note": "1s of O in O3, bonded to O, and to 2 Ru of the surface; counted from free O3's O bonded to O", "r²SCAN": -5.39, "RPBE": -5.34, "PBEsol": -5.04}], "agreement": {"margin": 0.1, "all methods": {"on_each_member's_sign": {"agree": 2, "disagree": 0}, "on_each_pair's_order": {"agree": 1, "disagree": 0}}, "RPBE against r²SCAN": {"on_each_member's_sign": {"agree": 2, "disagree": 0}, "on_each_pair's_order": {"agree": 1, "disagree": 0}, "mean_difference": 0.055, "mean_absolute_difference_as_percent_of_the_mean_size": 0.9, "mean_absolute_difference_in_changes_between_members_as_percent_of_their_mean_size": 1.0}, "PBEsol against r²SCAN": {"on_each_member's_sign": {"agree": 2, "disagree": 0}, "on_each_pair's_order": {"agree": 1, "disagree": 0}, "mean_difference": 0.305, "mean_absolute_difference_as_percent_of_the_mean_size": 5.2, "mean_absolute_difference_in_changes_between_members_as_percent_of_their_mean_size": 9.3}}}, {"quantity": "shift from free O3's O bonded to 2 O, in eV", "methods_and_checks": ["Plane-wave PAW DFT in VASP 6.6.1, as the difference of total energies with and without a core hole, corrected on a surface for the hole's periodic images. Each functional takes the same structure, which r²SCAN+rVV10 in our DFT code relaxed, mostly from a learned potential's proposal. Each element's binding energies are tied to one measured line, so the functionals' agreement on their size shows little, and it's their changes between members that test them. The runs have a frozen core, and on our test molecules r²SCAN's 2p shifts of Al, Si, P and S were on average 6 to 7% larger than all-electron PySCF's, by up to 0.6 eV, and some metals' were off by as large a share or more. A small shift whose initial- and final-state parts nearly cancel can be off by a larger one. A member with unlike atoms of an element gives the sort that its note names. Unless the quantity names an element, that atom can be of another element from one member to the next, as the one that binds comes first. Outside metals each face has its own zero, its vacuum level, so a change of binding energy between faces includes that of their potentials, and spectra wouldn't show it as it stands. Members can differ in their site and coverage, and their own records have the known errors."], "members": [{"member": "Ru(0001), with a full layer of H in fcc hollows", "note": "1s of O in O3, bonded to 2 O, and to Ru of the surface; counted from free O3's O bonded to 2 O", "r²SCAN": -9.24, "RPBE": -9.09, "PBEsol": -8.93}, {"member": "Ru(0001), with a quarter layer of O in hcp hollows (2×2)", "note": "1s of O in O3, bonded to 2 O; counted from free O3's O bonded to 2 O", "r²SCAN": -9.86, "RPBE": -9.77, "PBEsol": -9.56}], "agreement": {"margin": 0.1, "all methods": {"on_each_member's_sign": {"agree": 2, "disagree": 0}, "on_each_pair's_order": {"agree": 1, "disagree": 0}}, "RPBE against r²SCAN": {"on_each_member's_sign": {"agree": 2, "disagree": 0}, "on_each_pair's_order": {"agree": 1, "disagree": 0}, "mean_difference": 0.12, "mean_absolute_difference_as_percent_of_the_mean_size": 1.3, "mean_absolute_difference_in_changes_between_members_as_percent_of_their_mean_size": 9.7}, "PBEsol against r²SCAN": {"on_each_member's_sign": {"agree": 2, "disagree": 0}, "on_each_pair's_order": {"agree": 1, "disagree": 0}, "mean_difference": 0.305, "mean_absolute_difference_as_percent_of_the_mean_size": 3.2, "mean_absolute_difference_in_changes_between_members_as_percent_of_their_mean_size": 1.6}}}, {"quantity": "shift from the substrate's own line, of a surface atom that the species has changed, in eV", "methods_and_checks": ["Plane-wave PAW DFT in VASP 6.6.1, as the difference of total energies with and without a core hole, corrected on a surface for the hole's periodic images. Each functional takes the same structure, which r²SCAN+rVV10 in our DFT code relaxed, mostly from a learned potential's proposal. Each element's binding energies are tied to one measured line, so the functionals' agreement on their size shows little, and it's their changes between members that test them. The runs have a frozen core, and on our test molecules r²SCAN's 2p shifts of Al, Si, P and S were on average 6 to 7% larger than all-electron PySCF's, by up to 0.6 eV, and some metals' were off by as large a share or more. A small shift whose initial- and final-state parts nearly cancel can be off by a larger one. A member with unlike atoms of an element gives the sort that its note names. Unless the quantity names an element, that atom can be of another element from one member to the next, as the one that binds comes first. Outside metals each face has its own zero, its vacuum level, so a change of binding energy between faces includes that of their potentials, and spectra wouldn't show it as it stands. Members can differ in their site and coverage, and their own records have the known errors."], "members": [{"member": "Ru(0001), with a full layer of H in fcc hollows", "note": "3d5/2 of surface Ru bonded to 2 H and 9 Ru, and to O of the species", "r²SCAN": -0.15, "RPBE": -0.15, "PBEsol": -0.15}, {"member": "Ru(0001), with a quarter layer of O in hcp hollows (2×2)", "note": "3d5/2 of surface Ru bonded to 9 Ru, and to O of the species", "r²SCAN": -0.07, "RPBE": -0.06, "PBEsol": -0.04}], "agreement": {"margin": 0.1, "all methods": {"on_each_member's_sign": {"agree": 1, "disagree": 0, "too_close_to_tell": 1}, "on_each_pair's_order": {"agree": 0, "disagree": 0, "too_close_to_tell": 1}}, "RPBE against r²SCAN": {"on_each_member's_sign": {"agree": 1, "disagree": 0, "too_close_to_tell": 1}, "on_each_pair's_order": {"agree": 0, "disagree": 0, "too_close_to_tell": 1}, "mean_difference": 0.005, "mean_absolute_difference_as_percent_of_the_mean_size": 4.5, "mean_absolute_difference_in_changes_between_members_as_percent_of_their_mean_size": null}, "PBEsol against r²SCAN": {"on_each_member's_sign": {"agree": 1, "disagree": 0, "too_close_to_tell": 1}, "on_each_pair's_order": {"agree": 0, "disagree": 0, "too_close_to_tell": 1}, "mean_difference": 0.015, "mean_absolute_difference_as_percent_of_the_mean_size": 13.6, "mean_absolute_difference_in_changes_between_members_as_percent_of_their_mean_size": null}}}]}